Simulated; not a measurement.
{"formula": "Y2NiCoO6", "space_group": "R-3", "property": "magnetic ordering temperature, exchange couplings and magnons", "method": {"name": "r²SCAN linear response, with a classical Monte Carlo", "program": "The DFT code and UppASD 6.0.2"}, "notes": ["The spins are turned slightly, with all the electrons free to relax, and the energy is mapped on E = −Σ J e·e over pairs of unit vectors, so a positive J favours parallel spins.", "The magnons are from linear spin-wave theory without anisotropy.", "The response leaves out the U with which the crystal was relaxed.", "The Curie–Weiss temperature is much rougher than an ordering temperature, and can have the wrong sign where couplings compete.", "A coupling's neighbours are the number of such pairs that an atom of its first site has, on average.", "The remaining notes are on the crystal's structure and ground state.", "In our tests on oxides, the gap in r²SCAN with a U missed measured ones by 0.5 eV on average, and was about as often too wide as too narrow.", "r²SCAN+U can choose the wrong magnetic order, or give one to a crystal that really has none."], "caution": "Some of these results are doubtful; see the notes after them.", "values": {"curie_temperature_K": 259, "mean_field_temperature_K": 374, "curie_weiss_temperature_K": 356, "model_keeps_the_order": true, "magnon_bandwidth_meV": 278, "spin_wave_stiffness_meV_Å2": 258, "exchange_stiffness_pJ_per_m": 2.9, "mean_spins_with_what_they_induce_μB": {"Ni": 1.73, "Co": 1.27}, "chief_couplings": [{"pair": "Ni–Co", "distance_Å": 3.76, "neighbours": 6, "J_meV": 17.1}, {"pair": "Co–Co", "distance_Å": 5.22, "neighbours": 6, "J_meV": -0.5}, {"pair": "Ni–Ni", "distance_Å": 7.52, "neighbours": 6, "J_meV": -1.0}]}, "structure": {"cell": {"a": 5.409, "c": 12.546}, "sites": [["Y", "6c", 0, 0, 0.2544], ["Ni", "3a", 0, 0, 0], ["Co", "3b", 0, 0, 0.5], ["O", "18f", 0.0165, 0.4194, 0.2505]], "relaxed_in": "r²SCAN+U (U = 2.4 eV on Ni and 2.3 eV on Co)", "starting_structure": "a calculated one from the Alexandria database"}, "ground_state": {"method": "r²SCAN+U", "program": "dft", "energy_above_hull_meV_per_atom": 49, "magnetic_order": "ferromagnetic"}, "notes_on_the_results": {"notes": ["In this calculation it is an insulator, with a gap of 0.46 eV. That is judged on a k-mesh, between whose points so narrow a gap may close.", "All of one atom's couplings add up to: Ni +96.2, Co +97.2 meV. The model fades them out between 7 and 14 Å, and each sum is of the faded ones, though the chief couplings are given whole.", "In the model this order is stable against every small turn, so no spiral, canting or other order lies lower.", "The response is on a k-mesh of 252 points, with a smearing of 0.05 eV.", "With the same couplings, quantum spins that all had one S would have mean-field and Curie–Weiss temperatures (S + 1)/S times as large as these classical ones. But the model's moments differ in size, and if the real spins do too, no such factor holds.", "For Cr, Mn, Fe and Ni, r²SCAN's couplings are usually too strong (judging by Alaei et al., arXiv:2504.15764). Classical spins order too low, which partly hides that in the temperature.", "The remaining notes are on the crystal's structure and ground state.", "The crystal's relaxation began in space group P-1 with 10 atoms in the primitive cell, and ended within 0.03 Å of the higher symmetry of space group R-3.", "The crystal lies 49 meV per atom above another structure of this formula, one built by analogy with a form of Sm₂NiCoO₆, in space group P2_1/c."]}, "run_times": {"this_property": ["r²SCAN single point (10 atoms, 5×5×5 k-mesh, spin-polarised, light settings): 25 s on 4 vCPUs (AMD EPYC).", "r²SCAN single point with exchange couplings (10 atoms, 252 k-points, spin-polarised): 87 s on 16 vCPUs (Intel Xeon).", "UppASD, classical Heisenberg Monte Carlo temperature scan with the model's ground state and spin waves (2 spins and 214 couplings per cell, supercells of some thousands of spins): 2.2 min on 2 vCPUs (AMD EPYC).", "Together these used 29 vCPU-minutes."]}}